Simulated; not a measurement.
{"formula": "BaMg6Au4", "space_group": "P-6m2", "property": "relaxed structure and formation energy", "method": {"name": "r²SCAN", "program": "our DFT code", "known_error": "On alloys and other crystals with few anions or none in our tests, it missed measured formation enthalpies by 0.05 eV per atom and volumes by 1.5% on average. Its competing phases and elements may have used any of our builds. Put on one zero, their energies agreed within 0.13 meV per atom in nine of ten, but about one magnetic run in fifty ended in another state."}, "notes": ["A learned potential took the relaxation's first steps, and DFT finished it. No distortion of lower symmetry was looked for, except any that an order of spins or orbitals brings, so the crystal may be unstable against one.", "The values with spin–orbit coupling rest on a further run, with no atom moved. All the others leave it out. In our tests on six compounds, our DFT code and VASP differed by 0.01 eV per atom on average in the coupling's effect on the formation energy.", "The hull is built from a list of measured and predicted phases of these elements, in the same method. Most of those were relaxed by a learned potential and then loosely by DFT, which in a few left the potential's cell as it was.", "In our tests the cohesive energies of 22 transition metals missed by 0.4 eV per atom on average, and a compound carries its elements' errors in proportion.", "The states at the Fermi level are averaged over about 0.1 eV.", "A label such as Mg1 counts that element's sites, in the structure's order.", "The formation energy is relative to bcc Ba, hcp Mg and fcc Au.", "Our list of phases has no other structure of this formula, so none was compared."], "structure": {"cell": {"a": 7.936, "c": 4.366}, "sites": [["Ba", "1a", 0, 0, 0], ["Mg", "3j", 0.5337, 0.4663, 0], ["Mg", "3k", 0.2048, 0.7952, 0.5], ["Au", "1c", "1/3", "2/3", 0], ["Au", "3k", 0.7986, 0.2014, 0.5]], "relaxed_in": "r²SCAN", "before_relaxation": {"source": "a calculated one from the Alexandria database", "space_group": "P-6m2", "cell": {"a": 8, "c": 4.405}, "sites": [["Ba", "1a", 0, 0, 0], ["Mg", "3j", 0.5337, 0.4663, 0], ["Mg", "3k", 0.2042, 0.7958, 0.5], ["Au", "1c", "1/3", "2/3", 0], ["Au", "3k", 0.7992, 0.2008, 0.5]]}}, "values": {"formation_energy_eV_per_atom": -0.571, "energy_above_hull_meV_per_atom": 3, "cohesive_energy_eV_per_atom": 2.93, "band_gap_eV": 0.0, "states_at_fermi_level_per_eV_per_atom": 0.49, "unenhanced_sommerfeld_coefficient_mJ_per_K2_per_mol_of_atoms": 1.16, "density_g_per_cm3": 7.47, "volume_Å3_per_atom": 21.65, "magnetic_order": "none", "formation_energy_with_spin_orbit_eV_per_atom": -0.587, "band_gap_with_spin_orbit_eV": 0.0, "states_at_fermi_level_with_spin_orbit_per_eV_per_atom": 0.49, "dimensions_of_bonding": 3, "is_polar": false, "nearest_neighbours_Å": {"Mg–Au": 2.75, "Ba–Au": 3.53}, "neighbours": {"Ba": "6 Au at 3.53 Å and 12 Mg (6 at 3.56 and 6 at 4.00 Å)", "Mg1": "5 Au (1 at 2.75 and 4 at 2.84 Å), 6 Mg (2 at 3.17 and 4 at 3.26 Å) and 2 Ba at 4.00 Å", "Mg2": "4 Au (2 at 2.79 and 2 at 2.81 Å), 6 Mg (2 at 3.06 and 4 at 3.26 Å) and 2 Ba at 3.56 Å [distorted cuboctahedron]", "Au1": "9 Mg (3 at 2.75 and 6 at 2.81 Å) [tricapped trigonal prism]", "Au2": "6 Mg (2 at 2.79 and 4 at 2.84 Å), 2 Au at 3.14 Å and 2 Ba at 3.53 Å"}, "lowest_mixture_of_other_formulas": [{"formula": "Ba2Mg12Au7", "space_group": "P-6", "share_of_atoms": 0.424, "formation_energy_eV_per_atom": -0.553, "structure_is_from": "Alexandria"}, {"formula": "Mg5Au3", "space_group": "I4/mcm", "share_of_atoms": 0.323, "formation_energy_eV_per_atom": -0.542, "structure_is_from": "Alexandria"}, {"formula": "BaMg2Au2", "space_group": "I4/mmm", "share_of_atoms": 0.253, "formation_energy_eV_per_atom": -0.65, "structure_is_from": "OQMD"}], "energy_above_that_mixture_meV_per_atom": 3}, "notes_on_the_results": {"notes": ["The relaxed crystal is itself among the listed phases, one from Alexandria.", "No lower state came from starting with parallel spins."]}, "run_times": {"relaxation_and_ground_state": ["The learned potential PET-MAD, first guess at the structure, which DFT may not use (11 atoms): 12 s on 4 vCPUs (Intel Xeon).", "Our DFT code, r²SCAN single point, 5 runs (11 atoms): from 15 s (200 k-points, light settings) to 33 s (54 k-points, spin-polarised) on 4 vCPUs (AMD EPYC), summing to 2.2 min.", "Our DFT code, r²SCAN relaxation, 2 runs (11 atoms): 14 s (225 k-points, 4 steps) and 19 s (539 k-points, 5 steps) on 16 vCPUs (AMD EPYC).", "Our DFT code, r²SCAN single point with band energies (11 atoms, 225 k-points, bands at 116 k-points): 19 s on 16 vCPUs (AMD EPYC).", "Our DFT code, r²SCAN single point with density of states (11 atoms, 112 k-points, 896-point k-mesh for the density of states): 34 s on 4 vCPUs (AMD EPYC).", "Our DFT code, r²SCAN+SOC single point with density of states (11 atoms, 112 k-points, 896-point k-mesh for the density of states): 34 s on 16 vCPUs (AMD EPYC).", "Together these used 35 vCPU-minutes."]}}